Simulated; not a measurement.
{"formula": "NpPN", "space_group": "Cmcm", "property": "band gap", "method": {"name": "HSE06, without phonons or spin–orbit coupling", "program": "dft", "known_error": "In our tests HSE06 left no gap in two magnets that are measured to have one of about 1 eV or more."}, "notes": ["The calculation keeps the crystal's symmetry, so it could miss a gap that needs orbitals or charges to order, or atoms to pair.", "The remaining notes are on the crystal's structure and ground state.", "A partly filled 5f shell has several states in r²SCAN, and a calculation can end in one that is up to 0.1 eV per atom above the lowest, with another gap and another ranking of the magnetic orders. In our tests, r²SCAN's volumes for metals with moments on uranium, plutonium or americium ran from 6% too small to 15% too large.", "The ground state's moments on neptunium are the spins alone, without the orbital moments that spin–orbit coupling brings. The real moments on neptunium, and their order, may be quite different, and in many such metals they vanish.", "DFT can miss strong correlation in the 5f bands of neptunium, so the real states at the Fermi level may be quite different.", "r²SCAN can give a metal moments that are too large, or that the real one lacks, and can choose the wrong order."], "caution": "Some of these results are doubtful; see the notes after them.", "values": {"band_gap_eV": 0.0}, "structure": {"cell": {"a": 3.849, "b": 12.879, "c": 3.864}, "sites": [["Np", "4c", 0, 0.1592, 0.25], ["P", "4c", 0, 0.4571, 0.25], ["N", "4c", 0, 0.7472, 0.25]], "relaxed_in": "r²SCAN", "starting_structure": "a calculated one from the Alexandria database"}, "ground_state": {"method": "r²SCAN", "program": "dft", "energy_above_hull_meV_per_atom": 123, "band_gap_eV": 0.0, "band_gap_with_spin_orbit_eV": 0.0, "magnetic_order": "antiferromagnetic"}, "notes_on_the_results": {"notes": ["HSE06's state is the lower of two that were found with the d or f orbitals filled differently, by 14 meV per atom.", "The remaining notes are on the crystal's structure and ground state.", "Against the structure on which the magnetic orders were first compared, the lowest one's relaxation strains the crystal by up to 2.7% and shifts atoms by up to 0.06 Å."]}, "run_times": {"this_property": ["HSE06 single point with band energies, 4 runs (12 atoms, 96 k-points, bands at 6 k-points, spin-polarised): 8.1 to 40 min each on 16 vCPUs (Intel Xeon), summing to 99 min.", "PBEsol+U single point, 3 runs (12 atoms, 18 k-points, spin-polarised): 16 to 20 s each on 4 vCPUs (Intel Xeon), summing to 53 s.", "PBEsol+U search for the lowest filling of the orbitals (12 atoms, 18 k-points, spin-polarised, light settings): 2.4 min on 4 vCPUs (Intel Xeon).", "HSE06 single point with band energies, with its SCF unconverged (12 atoms, 96 k-points, bands at 6 k-points, spin-polarised): 4.2 min on 16 vCPUs (Intel Xeon).", "Together these used 28 vCPU-hours."]}}